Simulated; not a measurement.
{"material": "amorphous Si₆₇B₂₈P₅ oxide", "nominal_atomic_percent": {"B": 9.71, "O": 65.34, "P": 1.73, "Si": 23.22}, "how_its_cells_were_made": "The learned potential PET-MAD-S 1.6 cooled 6 melts of about 102 atoms (starting temperature 4300 to 4500 K) at 120 K/ps, with its pressure corrected to DFT's, to 45% of their starting temperature, and then to 300 K in a few ps. VASP, in r²SCAN+rVV10 without spin, then relaxed each glass's atoms and volume at 0 K. Springs kept the hot anions from pairing. So fast a quench leaves more disorder than a real glass has, and the composition may really crystallise or unmix.", "cell": "Number 1 of 6. One cell's values scatter about the glass's.", "atoms_in_the_cell": {"B": 10, "O": 66, "P": 2, "Si": 23}, "structure": {"method": "A learned potential's quench, last relaxed in r²SCAN+rVV10 by our DFT code.", "cubic_cell_side_angstrom": 11.262, "positions_angstrom": {"B": [[2.81, 1.04, 11.16], [9.89, 3.62, 6.99], [9.81, 1.42, 8.08], [4.05, 3.18, 6.59], [11.01, 7.05, 10.43], [3.47, 5.38, 7.45], [5.52, 1.98, 8.19], [0.01, 0.17, 6.63], [3.13, 6.21, 3.14], [4.41, 1.61, 1.7]], "O": [[0.52, 4.85, 1.19], [9.48, 5.73, 2.38], [2.68, 9.7, 2.22], [10.3, 11.23, 5.68], [6.79, 2.09, 8.75], [9.1, 1.34, 9.28], [5.71, 2.26, 1.38], [9.46, 4.59, 7.82], [3.25, 6.65, 7.02], [10.21, 8.17, 10.56], [4.21, 5.38, 2.92], [3.25, 10.12, 7.65], [5.09, 9.71, 9.33], [5.84, 9.18, 4.31], [6.91, 4.97, 2.77], [2.88, 6.75, 4.36], [9.72, 0.82, 2.43], [10.24, 3.23, 2.53], [0.95, 6.97, 11.07], [10.55, 6.04, 9.64], [10.77, 3.89, 5.97], [2.29, 6.54, 2.1], [3.48, 1.93, 0.62], [5.63, 10.31, 6.65], [3.75, 5.08, 8.73], [8.28, 2.47, 1.21], [7.87, 5.87, 9.35], [5.54, 3.57, 4.43], [1.6, 1.42, 10.53], [7.53, 7.5, 3.01], [0.46, 10.05, 3.78], [3.04, 10.94, 11.14], [9.34, 7.24, 7.61], [1.3, 11.15, 6.34], [5.61, 0.73, 4.56], [9.46, 2.34, 7.16], [0.31, 5.05, 3.79], [3.56, 10.42, 5.04], [2.92, 5.21, 11.18], [3.77, 2.21, 5.66], [10.26, 8.64, 5.53], [7.21, 0.79, 10.83], [0.24, 9.05, 1.42], [10.92, 10.75, 10.72], [1.9, 8.61, 5.96], [9.02, 10.02, 3.71], [9.64, 6.13, 5.25], [10.89, 0.62, 7.87], [4.76, 0.87, 8.38], [5.56, 5.41, 10.61], [7.72, 7.92, 5.63], [7.76, 6.22, 0.65], [7.29, 0.18, 2.1], [0.93, 0.3, 1.61], [6.5, 7.86, 10.38], [3.94, 7.39, 10.03], [3.91, 2.09, 2.97], [5.07, 3.05, 7.49], [5.83, 6.39, 4.66], [10.59, 1.97, 0.39], [0.9, 6.19, 6.06], [7.41, 10.87, 8.59], [4.68, 0.16, 1.8], [4.7, 9.04, 0.63], [9.05, 9.84, 1.04], [3.36, 4.36, 6.53]], "P": [[7.6, 0.86, 9.31], [9.7, 2.13, 1.63]], "Si": [[2.5, 10.08, 6.23], [4.77, 10.55, 8.01], [9.29, 5.97, 8.61], [5.03, 8.53, 10.39], [1.71, 5.89, 0.74], [11.05, 5.33, 5.29], [6.68, 7.77, 4.4], [1.12, 10.09, 2.3], [4.04, 5.77, 10.15], [2.25, 7.06, 5.81], [10.42, 9.43, 0.27], [10.36, 9.98, 4.66], [5.59, 5.04, 3.73], [3.8, 10.27, 1.17], [9.22, 7.5, 6.02], [7.91, 6.12, 2.23], [4.72, 2.11, 4.34], [6.97, 1.4, 1.06], [8.7, 10.74, 2.32], [0.43, 0.74, 0.12], [10.78, 4.8, 2.43], [6.91, 6.32, 10.55], [5.2, 10.49, 5.09]]}}, "density": {"method": "The volume that VASP's r²SCAN+rVV10 gave after the learned potential's quench.", "known_error": "It was 4% from the measured density (root mean square) in 45 oxide glasses and dense films.", "g_per_cm3": 2.18}, "thermal_conductivity": {"method": "Calculated by the harmonic theory of Allen and Feldman, in r²SCAN+rVV10 without spin, by our plane-wave PAW DFT code. That relaxed the cell's atoms again at its volume, to 0.003 eV/Å, and found its force constants by perturbation theory, at 500 eV and Γ. They were interpolated to 4×4×4 wavevectors, with the long-ranged forces of the Born charges. A mode's diffusivity sums its couplings to the others by the heat flux, and we gave that sum's delta function a Gaussian's standard deviation of 1.7 meV, which is four spacings of the lower half of the modes. The modes have Bose–Einstein statistics, and the structure is frozen at every temperature. Anharmonicity, the long free paths of sound waves, any electrons' heat and a film's interfaces are left out.", "known_error": "It usually reads low, and it failed its check on films. For about 55 bulk oxide glasses at room temperature, it gave a median 0.8 of the measured value, and 0.65 to 1.1 for eight in ten. About a quarter of those were measured as diffusivities, which we multiplied by our own heat capacities. For 19 oxide and nitride films the median was 0.8 too, but that range was 0.5 to 1.6, and it predicted the changes between one laboratory's films no better than assuming none. In–Zn and In–Ga–Zn oxides read 0.45 to 0.75, and no oxide of Hf or Zr could be checked. Other temperatures are nearly unchecked, and the cold values can be much lower still, as Si₃N₄'s was at 100 K.", "at_300_k_w_per_m_k": 0.817, "along_x_y_and_z_at_300_k_w_per_m_k": [0.897, 0.715, 0.839], "by_temperature_w_per_m_k": {"100 K": 0.414, "150 K": 0.564, "200 K": 0.673, "250 K": 0.754, "300 K": 0.817, "400 K": 0.906, "500 K": 0.964, "600 K": 1.0}}, "dielectric_response": {"method": "Perturbation theory in r²SCAN+rVV10 by our DFT code, on a shifted 2×2×2 mesh, with the ions' part from the harmonic modes at Γ. One soft mode can dominate that part in a cell.", "known_error": "These weren't themselves checked against measurements. In 356 oxide cells both constants were a median 2% above those of a method in VASP, whose static constant erred by about 25% against measured oxides. That one was 1.6 to 1.8 times too high for five of nine films with much La or Zr, and only 0.4 to 0.6 of the four highest measured constants, those of Nb₂O₅, SrTa₂O₆, LaLuO₃ and a bismuth borate.", "electronic_dielectric_constant": 2.16, "static_dielectric_constant": 3.76, "mean_born_charges_e": {"B": 2.26, "O": -1.56, "P": 3.42, "Si": 3.21}}, "run_times": ["r²SCAN+rVV10 relaxation, perturbation theory with a field and Allen–Feldman sums in our DFT code (101 atoms): 405 s on 16 vCPUs (AMD EPYC)."]}